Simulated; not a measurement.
{"formula": "CuCrSnS4", "space_group": "Imma", "property": "surface energy and band edges", "of": {"face": "(0 1 1)", "termination": "half a plane of Sn, with Cu at 0.69 Å beneath it as cut"}, "method": {"name": "r²SCAN on a slab, with HSE06 for the band edges that are marked so", "program": "dft"}, "notes": ["The cut leaves half of one plane on each side, and a face that ends in a whole plane can have very different values.", "The cut breaks 6.7 Sn–S (2.54 to 2.56 Å) and 4.5 Cu–S (2.30 Å) bonds per nm², for the two new faces together.", "The slab is bare and stoichiometric. A learned potential (PET-OMat) chose its cut and starting positions, from which r²SCAN relaxed it, with its middle held.", "The values leave out spin–orbit coupling.", "The remaining notes are on the crystal's structure and ground state.", "r²SCAN can choose the wrong magnetic order, or give one to a crystal that really has none."], "caution": "Some of these results are doubtful; see the notes after them.", "values": {"surface_energy_J_per_m2": null, "ionisation_energy_eV": null, "electron_affinity_eV": null}, "structure": {"cell": {"a": 7.147, "b": 7.283, "c": 10.155}, "sites": [["Cu", "4e", 0, 0.25, 0.6331], ["Cr", "4c", 0.25, 0.25, 0.25], ["Sn", "4a", 0, 0, 0], ["S", "8h", 0, 0.0213, 0.25], ["S", "8i", 0.2487, 0.25, 0.4891]], "relaxed_in": "r²SCAN", "starting_structure": "a calculated one from the Materials Project", "slab": {"atoms": 84, "thickness_A": 17.8, "surface_cell": {"a": 7.15, "b": 12.5, "gamma": 90.0}}}, "ground_state": {"method": "r²SCAN", "program": "dft", "energy_above_hull_meV_per_atom": 0, "magnetic_order": "antiferromagnetic"}, "notes_on_the_results": {"notes": ["The slab, or the cell that it's set against, may not have kept the crystal's state of spins and orbitals, since the slab has under a quarter of that cell's gap. So its figures are unreliable, and none is given as a value.", "The remaining notes are on the crystal's structure and ground state.", "Without a U, the gap in r²SCAN of a compound with moments on an open d shell can be several times too narrow."], "on_the_method": {"known_error": "None applies, since it gives no value."}}, "run_times": {"this_property": ["The learned potential PET-OMat, first guess at the structure, which DFT may not use (28 atoms): 14 s on 4 vCPUs (Intel Xeon).", "The learned potential PET-OMat, screening and relaxations of candidate slabs, 4 runs: from 2.0 min (at most 96 atoms, 1 face) to 4.7 min (at most 197 atoms, 5 faces) on 16 vCPUs, summing to 13 min.", "r²SCAN single point, 18 runs (spin-polarised): from 19 s (28 atoms, 72 k-points) to 17 min (84 atoms, 64 k-points, cell with vacuum) on 16 vCPUs, summing to 63 min.", "r²SCAN single point (56 atoms, 40 k-points, spin-polarised, cell with vacuum): 7 s on one H100 GPU.", "r²SCAN single point (28 atoms, 63 k-points, spin-polarised): 1.7 min on 4 vCPUs (Intel Xeon Platinum 8375C).", "r²SCAN single point (112 atoms, 36 k-points, spin-polarised, cell with vacuum): 9.8 min on 32 vCPUs (Intel Xeon).", "r²SCAN relaxation in a fixed cell, 6 runs (spin-polarised, cell with vacuum): from 57 s (56 atoms, 16 k-points, 5 steps) to 7.5 min (84 atoms, 16 k-points, 5 steps) on 16 vCPUs, summing to 27 min.", "r²SCAN relaxation in a fixed cell (56 atoms, 18 k-points, spin-polarised, cell with vacuum, 4 steps): 7 s on one H100 GPU.", "HSE06 single point with band energies (28 atoms, 18 k-points, bands at 2 k-points, spin-polarised): 86 s on 32 vCPUs (Intel Xeon).", "r²SCAN single point with band energies (28 atoms, 18 k-points, bands at 1 k-point, spin-polarised): 45 s on 4 vCPUs (Intel Xeon).", "r²SCAN single point with band energies, 3 runs (spin-polarised): from 16 s (28 atoms, 32 k-points, bands at 1 k-point) to 14 min (112 atoms, 9 k-points, bands at 14 k-points, cell with vacuum) on 16 vCPUs, summing to 17 min.", "HSE06 single point, 3 runs (spin-polarised, cell with vacuum): from 18 min (56 atoms, 9 k-points) to 30 min (84 atoms, 4 k-points) on 16 vCPUs (Intel Xeon), summing to 71 min.", "Together these used 57 vCPU-hours and 14 s of an H100.", "These runs were for 5 cuts of its faces together."]}}